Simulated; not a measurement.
{"formula": "ZnNi3O7", "space_group": "R-3", "property": "electric field gradients and quadrupole couplings", "method": {"name": "r²SCAN+U (U = 2.4 eV on Ni)", "program": "our DFT code", "known_error": "In our tests on 74 crystals, none a known magnet or with a U, 83 quadrupole couplings lay typically 10% from the measured ones, but small ones can be far off, and in four salts with nearly degenerate d orbitals Fe's Mössbauer splittings were mostly 1.6 to 3 times too large."}, "notes": ["The gradients are for atoms at rest. Vzz is the tensor's principal value of largest size. A coupling is the size of eQVzz/h, for the isotope's tabulated quadrupole moment Q (Stone, IAEA, INDC(NDS)-0833, 2021). A site's number counts its element's sites in the structure's order.", "The gradient at Ni is less sure than the known error says. In our repeats of gradients over 0.3 × 10²¹ V/m² that passed our other checks, our DFT code's and VASP's sizes differed by over a quarter at 17 of 48 sites of Ni and 12 of 44 of Ir, against 4% of all others.", "The remaining notes are on the crystal's structure and ground state.", "In a compound of low-spin Fe, Co or Ni without moments, the gap in r²SCAN+U can be too wide as well as too narrow."], "values": {"sites": {"Zn": {"Vzz_1e21_V_per_m2": -1.15, "asymmetry": 0.0, "Vzz_axis": "along c (towards a neighbouring O)", "isotope": "67Zn", "quadrupole_coupling_size_MHz": 3.39, "highest_NQR_line_MHz": 1.02}, "Ni": {"Vzz_1e21_V_per_m2": -1.38, "asymmetry": 0.53, "isotope": "61Ni", "quadrupole_coupling_size_MHz": 5.4, "highest_NQR_line_MHz": 2.82}, "O1": {"Vzz_1e21_V_per_m2": 0.15, "asymmetry": 0.0, "isotope": "17O", "quadrupole_coupling_size_MHz": 0.093, "highest_NQR_line_MHz": 0.028}, "O2": {"Vzz_1e21_V_per_m2": -4.47, "asymmetry": 0.12, "isotope": "17O", "quadrupole_coupling_size_MHz": 2.77, "highest_NQR_line_MHz": 0.828}, "O3": {"Vzz_1e21_V_per_m2": -14.4, "asymmetry": 0.19, "isotope": "17O", "quadrupole_coupling_size_MHz": 8.9, "highest_NQR_line_MHz": 2.65}}}, "structure": {"cell": {"a": 7.372, "c": 14.058}, "sites": [["Zn", "6c", 0, 0, 0.1249], ["Ni", "18f", 0.0474, 0.2403, 0.6663], ["O", "6c", 0, 0, 0.2645], ["O", "18f", 0.0453, 0.2378, 0.4007], ["O", "18f", 0.0533, 0.2643, 0.927]], "relaxed_in": "r²SCAN+U (U = 2.4 eV on Ni)", "starting_structure": "a guess, made by putting other elements into another crystal's structure, and relaxing or resizing it with learned potentials"}, "ground_state": {"method": "r²SCAN+U", "program": "our DFT code", "energy_above_hull_meV_per_atom": 118, "magnetic_order": "none"}, "run_times": {"this_property": ["Our DFT code, r²SCAN+U single point with electric field gradients (22 atoms, 175 k-points): 12 s on 16 vCPUs (AMD EPYC)."]}}